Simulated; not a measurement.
{"formula": "CuScSnSe3", "space_group": "Cmcm", "property": "Bader charges", "method": {"name": "r²SCAN, with Bader's analysis of the density", "program": "our DFT code", "known_error": "In our tests on over 100 crystals, our DFT code's and VASP's mean charges of an element differed by 0.01 e in the median, and by about 0.3 e at most, in perchlorates, where our DFT code's match a calculation with all the electrons."}, "notes": ["A Bader charge is not an oxidation state: in a salt it's usually smaller, and in an alloy it also counts how the atoms share the space.", "Our own script averages the atoms' charges, and gives any maximum of the density on a bond between two like atoms of a non-metal or metalloid to those atoms.", "The values leave out spin–orbit coupling.", "The remaining notes are on the crystal's structure and ground state.", "r²SCAN puts Cu's and Ag's filled d levels too high, so such a compound's gap is typically 0.6 to 1.1 eV too narrow, and can close."], "values": {"mean_charges_e": {"Cu": 0.31, "Sc": 1.77, "Sn": 1.04, "Se": -1.04}, "mean_basin_volumes_Å3": {"Cu": 13.4, "Sc": 10.9, "Sn": 22.6, "Se": 28.3}}, "structure": {"cell": {"a": 3.914, "b": 13.302, "c": 10.116}, "sites": [["Cu", "4c", 0, 0.4699, 0.25], ["Sc", "4a", 0, 0, 0], ["Sn", "4c", 0, 0.7604, 0.25], ["Se", "4c", 0, 0.0805, 0.25], ["Se", "8f", 0, 0.3625, 0.0583]], "relaxed_in": "r²SCAN", "starting_structure": "a calculated one from the Open Quantum Materials Database"}, "ground_state": {"method": "r²SCAN", "program": "our DFT code", "energy_above_hull_meV_per_atom": 50, "magnetic_order": "none"}, "run_times": {"this_property": ["Our DFT code, r²SCAN single point with Bader charges (12 atoms, 180 k-points): 55 s on 4 vCPUs (Intel Xeon)."]}}